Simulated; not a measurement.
{"formula": "TmMgSn", "space_group": "I4/mmm", "property": "Bader charges", "method": {"name": "r²SCAN, with Bader's analysis of the density", "program": "our DFT code", "known_error": "In our tests on ten compounds of lanthanides with 4f in the core, our DFT code's charge on the lanthanide was 0.03 to 0.08 e higher than VASP's, and no other element's differed by more."}, "notes": ["A Bader charge is not an oxidation state: in a salt it's usually smaller, and in an alloy it also counts how the atoms share the space.", "Our own script averages the atoms' charges, and gives any maximum of the density on a bond between two like atoms of a non-metal or metalloid to those atoms.", "Electrons between the atoms, as in an electride, count as an atom's unless the density has a maximum there.", "The values leave out spin–orbit coupling.", "The remaining notes are on the crystal's structure and ground state.", "Tm is calculated as trivalent, with its 4f electrons held in the core, so their moment and levels are left out. Its PAW file is pslibrary's, regenerated with an added f projector that was set by agreement with VASP.", "The ground state's values with spin–orbit coupling are our DFT code's without it, plus the changes that VASP finds in r²SCAN, since our DFT code can't add it with our PAW files that hold 4f electrons in the core."], "caution": "The crystal's structure or ground state is in some doubt; see the notes after the results.", "values": {"mean_charges_e": {"Tm": 1.45, "Mg": 1.21, "Sn": -2.58}, "mean_basin_volumes_Å3": {"Tm": 18.7, "Mg": 9.8, "Sn": 44.9}, "electrons_outside_the_atoms_per_formula_unit": 0.07}, "structure": {"cell": {"a": 4.341, "c": 15.713}, "sites": [["Tm", "4e", 0, 0, 0.1667], ["Mg", "4c", 0, 0.5, 0], ["Sn", "4e", 0, 0, 0.3627]], "relaxed_in": "r²SCAN", "starting_structure": "a calculated one from the Materials Project"}, "ground_state": {"method": "r²SCAN", "program": "our DFT code", "energy_above_hull_meV_per_atom": 0, "magnetic_order_without_4f_moments": "none"}, "notes_on_the_results": {"notes": ["The density has maxima away from the nuclei, whose 0.07 electrons per formula unit belong to no atom.", "The remaining notes are on the crystal's structure and ground state.", "Learned potentials relaxed some other structures of this formula and put them higher, and DFT didn't calculate them, so one may still be lower."]}, "run_times": {"this_property": ["Our DFT code, r²SCAN single point with Bader charges (6 atoms, 576 k-points): 14 s on 4 vCPUs (AMD EPYC)."]}}